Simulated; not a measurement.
{"material": "Ca(111) on TaN-ended Ta₂N(10−11) (ε-Fe₂N structure)", "family": "metal films on conducting carbides and nitrides", "design": {"metal": "Ca(111)", "substrate": "Ta2N(10-11):TaN"}, "interface": "Ca(111) on TaN-ended Ta₂N(10−11) (ε-Fe₂N structure)", "metal_structure": "fcc", "model": "A clean film on a clean face, at 0 K. It is strained to a common cell with at least six of its atoms to a layer, and never to a smaller one or a multiple of that, even where the two lattices match, so it usually meets the face at many different sites. The work of adhesion is the work to part them, or twice the metal's surface energy if that is less. The contact angle follows from it by the Young–Dupré equation.", "method": "r²SCAN+rVV10 with PAW at 450 eV, in the DFT code. The learned potential PET-MAD searched for the face's reconstruction and the film's placing, and DFT relaxed the lowest that it found, with the ceramic's lower half held and the film's outer layers rigid. There is no dipole correction. Each material's crystal and surface energy, and an insulator's band edges, were calculated once beforehand, and aren't among this design's timed runs.", "check_against_measurements": {"summary": "The work of adhesion was compared with published wetting, mostly read at second hand (Samsonov 1980, Xiao 1996, Nicholas 1998, Frage 2002, and others). Nearly all is of liquid drops, whose works were divided by 0.78, the median ratio of the liquids' measured tensions to the calculated surface energies. Only six pairs on these crystals were scored, too few for a verdict. Changes between Ag, Cu, Co and Ni on TiN were 0.89 J/m² off, against 1.68 for predicting none. The one change of substrate was 2.7 J/m² off, against a single doubtful angle for Co on ZrN, so the least change is supported only for a change of metal. On TiN and TiC, Ag, Cu, Co and Sn came out 0.5 to 1.2 J/m² too high. Pairs that reacted in the laboratory or were disputed were left out, though some are allowed here, such as Co on TiC. The angle was not scored, and the height is unchecked. Those six are all on the rock salt structure. Two that were found later, Cu on Mo₂C and Ag on Ti₂SnC, were missed by 0.1 and 0.2 J/m². The second was calculated to wet fully, so its value is just twice silver's surface energy. The other structures are unchecked, as are films of Sb, Bi and compounds.", "properties": {"work of adhesion": {"bar": "missed, with an error in a change of 1.30 J/m² where at most 0.45 was allowed, on 4 independent changes where 8 were needed", "least_change_taken_as_resolved": "1.5 J/m²"}}}, "warnings": ["This face's ending names its highest atoms, or an ionic crystal's highest cation, which needn't make up its whole outer plane."], "work_of_adhesion_J_per_m2": 1.12, "work_to_part_J_per_m2": 2.0, "work_to_part_before_sides_relax_J_per_m2": 2.31, "work_to_part_by_PET_MAD_J_per_m2": 1.72, "given_back_as_sides_relax_J_per_m2": {"film": 0.24, "ceramic": 0.07}, "contact_angle_degrees": 0, "metal_surface_energy_J_per_m2": 0.56, "ceramic_surface_energy_mean_of_both_faces_J_per_m2": 3.28, "first_layer_above_highest_ceramic_atom_angstrom": 1.95, "first_layer_to_nearest_ceramic_atom": {"Ca–Ta": {"least_angstrom": 3.08, "mean_angstrom": 3.18, "film_atoms": 8, "film_atoms_near_the_least": 8, "near_means_within_angstrom": 0.35}, "Ca–N": {"least_angstrom": 2.33, "mean_angstrom": 2.73, "film_atoms": 8, "film_atoms_near_the_least": 6, "near_means_within_angstrom": 0.35}}, "in_the_top_angstrom_of_a_cell_of_the_bare_face": "2 N and 2 Ta", "area_angstrom2": 106.4, "film_principal_strains": [0.0092, -0.0116], "angle_as_laid_between_film_shortest_in_plane_bond_and_face_shortest_repeat_degrees": 0.0, "k_mesh": [3, 3, 1], "crystals": ["Ta₂N is indexed in P-31m, with a = 5.279 Å, c = 4.921 Å, as DFT relaxed it. It started from the Materials Project's entry mp-1079438, which PET-MAD relaxed first."], "structure_relaxed_by_PET_MAD": {"cell_angstrom": [[3.355, -9.826, 0.0], [9.147, 4.913, 0.0], [0.0, 0.0, 32.009]], "elements": ["Ta", "Ta", "Ta", "Ta", "Ta", "Ta", "Ta", "Ta", "Ta", "N", "N", "N", "Ta", "Ta", "Ta", "N", "N", "N", "Ta", "Ta", "Ta", "N", "N", "N", "Ta", "Ta", "Ta", "Ta", "Ta", "Ta", "Ta", "Ta", "Ta", "Ta", "Ta", "Ta", "N", "N", "N", "Ta", "Ta", "Ta", "N", "N", "N", "Ta", "Ta", "Ta", "N", "N", "N", "Ta", "Ta", "Ta", "Ta", "Ta", "Ta", "Ta", "Ta", "Ta", "Ta", "Ta", "Ta", "N", "N", "N", "Ta", "Ta", "Ta", "N", "N", "N", "Ta", "Ta", "Ta", "N", "N", "N", "Ta", "Ta", "Ta", "Ca", "Ca", "Ca", "Ca", "Ca", "Ca", "Ca", "Ca", "Ca", "Ca", "Ca", "Ca", "Ca", "Ca", "Ca", "Ca", "Ca", "Ca", "Ca", "Ca", "Ca", "Ca", "Ca", "Ca", "Ca", "Ca", "Ca", "Ca", "Ca", "Ca", "Ca", "Ca"], "positions_angstrom": [[5.077, -3.283, 5.5], [7.008, 1.63, 5.5], [3.146, -8.196, 5.5], [2.456, -2.789, 5.998], [4.387, 2.124, 5.998], [9.673, -2.789, 5.998], [9.295, 3.947, 6.497], [5.434, -5.879, 6.497], [7.364, -0.966, 6.497], [2.206, -0.848, 6.634], [7.492, -5.761, 6.634], [9.423, -0.848, 6.634], [4.301, -0.786, 6.986], [9.586, -5.699, 6.986], [2.37, -5.699, 6.986], [5.797, -2.254, 7.172], [7.728, 2.659, 7.172], [3.866, -7.167, 7.172], [9.18, 1.096, 7.468], [5.318, -8.73, 7.468], [7.249, -3.817, 7.468], [2.176, -3.701, 7.834], [4.107, 1.212, 7.834], [9.393, -3.701, 7.834], [4.324, -3.59, 8.128], [6.255, 1.324, 8.128], [11.54, -3.59, 8.128], [1.983, -1.741, 8.697], [7.269, -6.654, 8.697], [9.2, -1.741, 8.697], [6.249, -1.52, 9.16], [8.18, 3.393, 9.16], [4.318, -6.433, 9.16], [1.977, -4.559, 9.782], [3.908, 0.354, 9.782], [9.194, -4.559, 9.782], [4.115, -4.453, 10.05], [6.046, 0.46, 10.05], [11.331, -4.453, 10.05], [8.195, 0.563, 10.33], [4.327, -9.264, 10.334], [6.259, -4.365, 10.316], [2.451, -0.948, 10.636], [7.741, -5.867, 10.64], [9.682, -0.94, 10.65], [3.904, -2.484, 10.975], [5.831, 2.418, 10.976], [11.126, -2.487, 10.983], [6.057, -2.412, 11.148], [7.973, 2.491, 11.181], [4.116, -7.331, 11.194], [0.953, -2.273, 11.437], [6.24, -7.183, 11.446], [8.183, -2.267, 11.405], [5.907, -0.445, 11.968], [11.16, -5.374, 11.963], [3.973, -5.363, 11.979], [2.824, -0.13, 12.588], [8.124, -5.075, 12.605], [10.053, -0.164, 12.632], [5.884, -3.297, 13.138], [7.787, 1.617, 13.228], [3.925, -8.186, 13.244], [9.953, 1.761, 13.503], [6.076, -8.053, 13.51], [8.025, -3.14, 13.414], [2.954, -3.139, 13.618], [4.857, 1.779, 13.687], [10.146, -3.139, 13.619], [4.481, -4.617, 13.985], [6.375, 0.275, 13.996], [11.643, -4.638, 13.955], [0.648, -1.184, 14.097], [5.943, -6.115, 14.191], [7.861, -1.221, 14.123], [2.728, -1.227, 14.51], [8.02, -6.08, 14.54], [9.949, -1.234, 14.624], [4.807, -1.051, 14.432], [10.082, -5.933, 14.534], [2.908, -5.947, 14.549], [7.834, -5.95, 16.911], [8.362, -13.296, 16.369], [6.055, -9.253, 16.01], [11.789, -5.476, 17.173], [9.436, -2.436, 16.794], [9.907, -9.05, 16.51], [13.171, -1.862, 17.339], [13.39, -8.919, 15.949], [7.767, -8.341, 19.996], [5.515, -5.163, 20.218], [6.275, -12.032, 19.728], [11.618, -7.805, 20.116], [9.376, -4.613, 20.157], [10.224, -11.438, 19.9], [13.175, -4.033, 20.291], [10.743, -0.943, 20.124], [8.109, -10.574, 23.305], [5.708, -7.504, 23.305], [3.306, -4.433, 23.305], [11.959, -9.96, 23.305], [9.557, -6.89, 23.305], [7.156, -3.819, 23.305], [13.407, -6.275, 23.305], [11.005, -3.205, 23.305], [7.474, -6.071, 26.509], [8.427, -12.826, 26.509], [6.025, -9.756, 26.509], [11.323, -5.456, 26.509], [8.922, -2.386, 26.509], [9.875, -9.141, 26.509], [12.771, -1.772, 26.509], [13.725, -8.527, 26.509]]}, "structure_relaxed_by_DFT": {"cell_angstrom": [[3.355, -9.826, 0.0], [9.147, 4.913, 0.0], [0.0, 0.0, 32.009]], "elements": ["Ta", "Ta", "Ta", "Ta", "Ta", "Ta", "Ta", "Ta", "Ta", "N", "N", "N", "Ta", "Ta", "Ta", "N", "N", "N", "Ta", "Ta", "Ta", "N", "N", "N", "Ta", "Ta", "Ta", "Ta", "Ta", "Ta", "Ta", "Ta", "Ta", "Ta", "Ta", "Ta", "N", "N", "N", "Ta", "Ta", "Ta", "N", "N", "N", "Ta", "Ta", "Ta", "N", "N", "N", "Ta", "Ta", "Ta", "Ta", "Ta", "Ta", "Ta", "Ta", "Ta", "Ta", "Ta", "Ta", "N", "N", "N", "Ta", "Ta", "Ta", "N", "N", "N", "Ta", "Ta", "Ta", "N", "N", "N", "Ta", "Ta", "Ta", "Ca", "Ca", "Ca", "Ca", "Ca", "Ca", "Ca", "Ca", "Ca", "Ca", "Ca", "Ca", "Ca", "Ca", "Ca", "Ca", "Ca", "Ca", "Ca", "Ca", "Ca", "Ca", "Ca", "Ca", "Ca", "Ca", "Ca", "Ca", "Ca", "Ca", "Ca", "Ca"], "positions_angstrom": [[5.077, -3.283, 5.5], [7.008, 1.63, 5.5], [3.146, -8.196, 5.5], [2.456, -2.789, 5.998], [4.387, 2.124, 5.998], [9.673, -2.789, 5.998], [9.295, 3.947, 6.497], [5.434, -5.879, 6.497], [7.364, -0.966, 6.497], [2.206, -0.848, 6.634], [7.492, -5.761, 6.634], [9.423, -0.848, 6.634], [4.301, -0.786, 6.986], [9.586, -5.699, 6.986], [2.37, -5.699, 6.986], [5.797, -2.254, 7.172], [7.728, 2.659, 7.172], [3.866, -7.167, 7.172], [9.18, 1.096, 7.468], [5.318, -8.73, 7.468], [7.249, -3.817, 7.468], [2.176, -3.701, 7.834], [4.107, 1.212, 7.834], [9.393, -3.701, 7.834], [4.324, -3.59, 8.128], [6.255, 1.324, 8.128], [11.54, -3.59, 8.128], [1.983, -1.741, 8.697], [7.269, -6.654, 8.697], [9.2, -1.741, 8.697], [6.249, -1.52, 9.16], [8.18, 3.393, 9.16], [4.318, -6.433, 9.16], [1.977, -4.559, 9.782], [3.908, 0.354, 9.782], [9.194, -4.559, 9.782], [4.115, -4.453, 10.05], [6.046, 0.46, 10.05], [11.331, -4.453, 10.05], [8.192, 0.563, 10.308], [4.325, -9.26, 10.311], [6.258, -4.359, 10.297], [2.446, -0.971, 10.615], [7.735, -5.887, 10.611], [9.67, -0.967, 10.62], [3.91, -2.495, 10.94], [5.836, 2.41, 10.956], [11.131, -2.502, 10.959], [6.044, -2.412, 11.145], [7.967, 2.492, 11.168], [4.107, -7.337, 11.181], [0.948, -2.287, 11.418], [6.238, -7.194, 11.424], [8.176, -2.276, 11.402], [5.88, -0.451, 11.96], [11.146, -5.374, 11.958], [3.948, -5.372, 11.969], [2.781, -0.17, 12.555], [8.081, -5.098, 12.563], [10.015, -0.205, 12.589], [5.867, -3.286, 13.12], [7.78, 1.615, 13.178], [3.901, -8.2, 13.216], [9.906, 1.754, 13.445], [6.038, -8.065, 13.454], [7.98, -3.153, 13.398], [2.888, -3.122, 13.547], [4.798, 1.794, 13.611], [10.093, -3.131, 13.602], [4.444, -4.595, 13.985], [6.351, 0.292, 13.982], [11.616, -4.626, 13.99], [0.613, -1.18, 14.091], [5.884, -6.108, 14.143], [7.814, -1.208, 14.114], [2.697, -1.274, 14.549], [7.957, -6.09, 14.524], [9.903, -1.236, 14.621], [4.744, -1.003, 14.39], [10.0, -5.902, 14.434], [2.822, -5.889, 14.486], [7.798, -5.83, 16.829], [8.221, -13.301, 16.305], [6.008, -9.269, 16.029], [11.701, -5.26, 16.996], [9.346, -2.309, 16.781], [9.847, -8.958, 16.427], [13.166, -1.817, 17.291], [13.296, -8.869, 15.934], [7.723, -8.293, 19.861], [5.515, -5.11, 20.117], [6.26, -11.966, 19.622], [11.589, -7.76, 19.935], [9.349, -4.564, 20.052], [10.185, -11.39, 19.716], [13.137, -4.006, 20.188], [10.73, -0.875, 20.0], [8.105, -10.55, 23.166], [5.703, -7.479, 23.166], [3.302, -4.409, 23.166], [11.954, -9.936, 23.166], [9.553, -6.865, 23.166], [7.151, -3.794, 23.166], [13.402, -6.251, 23.166], [11.001, -3.18, 23.166], [7.469, -6.046, 26.369], [8.422, -12.802, 26.369], [6.021, -9.731, 26.369], [11.319, -5.432, 26.369], [8.917, -2.361, 26.369], [9.871, -9.117, 26.369], [12.767, -1.747, 26.369], [13.72, -8.503, 26.369]]}, "work_of_adhesion_is_capped": "The calculated work to part is larger than the metal's own work of cohesion, so the work of adhesion is the latter. The work to part is the interface's, and a margin of under about 0.1 J/m² doesn't settle which would break first.", "run_times": ["search of a film's placings with PET-MAD (113 atoms): 55 s on 16 vCPUs (Intel Xeon).", "r²SCAN+rVV10 relaxation of a slab, 5 runs (32 to 113 atoms): 29 to 1,116 s each on 16 vCPUs (AMD EPYC, Intel Xeon)."]}